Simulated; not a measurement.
{"formula": "MgZnO2", "space_group": "Pmc2_1", "property": "a dopant's or impurity's charge states, levels and formation energy", "of": {"defect": "Zr on Mg's site"}, "series": ["Guests on Mg's site in MgZnO2 (Pmc2_1)", "Zr on Mg's site in different crystals"], "results": {"r²SCAN": {"method": {"name": "r²SCAN supercell at one k-point, searched from several starting structures in PBEsol, corrected for its size, and set against HSE06's band edges, with the energies of the states that are stable or nearly so from a larger supercell of 160 atoms", "program": "VASP 6.6.1 for the supercells and the alignment of the band edges, and our DFT code for the host's permittivities, gap in HSE06 and competing phases, with our own scripts for the search, the relaxations and the size correction", "known_error": "As it's run here, against 33 measured levels of 4d and 5d metals on a site (21 in Si or Ge), this method was 0.18 eV off on average, or 14% of the gap (35% at worst), and mostly too high, where guessing mid-gap is 26% off. Any that it didn't find in the gap (5) count as at its edge. That passed our mark. The tests of the method as it's run here weren't blind: the calculation, and our rules for which values count, were refined after results on those cases had been seen, though nothing was fitted to them. Formation energies were checked only for 8 interstitial 3d metals in Si, and were 0.43 eV (16%) from measured ones on average, and mostly too low.", "formation_energies": "They are VASP's, all lowered by 0.16 eV, which is our DFT code's difference from it on single points at a charge of +2, each with its own elements. That is because VASP's PAW files here are lighter."}, "values": {"host_band_gap_in_HSE06_eV": 3.87, "stable_charges": [2, 1], "further_charges_may_be_stable": true, "transition_levels": [{"charges": "+2/+1", "above_valence_band_eV": null, "below_conduction_band_eV": null}], "formation_energy_with_fermi_level_at_valence_band_top_eV": {"+2": -4.47, "+1": null}, "formation_energy_with_fermi_level_in_mid_gap_eV": -0.6, "growth_for_these_energies": {"favours_the_defect": "most", "chemical_potentials_from_elements_at_0_K_eV": {"Zr": -4.68, "Mg": -2.66}, "in_equilibrium_with": ["the phases into which the crystal would decompose, in its place", "elemental Zn", "solid ZnO from the Materials Project", "solid MgO from the Materials Project", "solid ZrO₂ from the Materials Project"]}}, "bader_charges": {"method": "Bader's partition of r²SCAN's density in our DFT code, on VASP's structures and spins, in units of e. They are usually much smaller than formal charges.", "by_the_cell's_charge": {"+2": {"guest": 2.55, "atom_that_it_replaces": 1.74, "nearest_neighbours": [{"element": "O", "count": 4, "mean_charge": -1.38, "in_the_perfect_crystal": -1.5}]}}}, "second_code": {"method": "Our DFT code repeated the stable states in r²SCAN as single points on VASP's structures and spins, with its own PAW files and its own energies of the elements. It then searched each for a lower electronic state, with the spin free and the atoms held. The structures, the band edges, any change in a larger supercell and any hydrogen-like estimate are taken from the first calculation, so those aren't checked.", "formation_energy_from_the_elements_in_mid_gap": {"VASP_eV": -2.46, "dft_eV": -2.62, "difference_as_percent": -6.3}, "search_by_charge": {"+2": "It found no state more than 0.05 eV lower."}}}, "HSE06": {"method": {"name": "HSE06 supercell at one k-point, with the atoms relaxed from where r²SCAN left them after a search in PBEsol, and corrected for its size, with r²SCAN's changes of energy in a larger supercell of 160 atoms", "program": "Our DFT code, after the semilocal runs in VASP 6.6.1, with our own scripts for the search, the relaxations and the size correction", "known_error": "As it's run here, against 33 measured levels of 4d and 5d metals on a site (21 in Si or Ge), this method was 0.12 eV off on average, or 10% of the gap (32% at worst), and mostly too high, where guessing mid-gap is 26% off. Any that it didn't find in the gap (6) count as at its edge. That passed our mark. The tests of the method as it's run here weren't blind: the calculation, and our rules for which values count, were refined after results on those cases had been seen, though nothing was fitted to them."}, "values": {"host_band_gap_eV": 3.87, "stable_charges": null, "transition_levels": [{"charges": "+2/+1", "above_valence_band_eV": null, "below_conduction_band_eV": null}, {"charges": "+1/0", "above_valence_band_eV": null, "below_conduction_band_eV": null}]}}, "DD-RSH-CAM": {"method": {"name": "DD-RSH-CAM supercell at one k-point, with the atoms relaxed from where r²SCAN left them after a search in PBEsol, and corrected for its size, with r²SCAN's changes of energy in a larger supercell of 160 atoms", "program": "Our DFT code, after the semilocal runs in VASP 6.6.1, with our own scripts for the search, the relaxations and the size correction", "known_error": "As it's run here, against 31 measured levels of 4d and 5d metals on a site (21 in Si or Ge), this method was 0.17 eV off on average, or 13% of the gap (32% at worst), and mostly too high, where guessing mid-gap is 25% off. Any that it didn't find in the gap (6) count as at its edge. That passed our mark. It gave no value for 2 more. The tests of the method as it's run here weren't blind: the calculation, and our rules for which values count, were refined after results on those cases had been seen, though nothing was fitted to them."}, "values": {"host_band_gap_eV": 5.73, "stable_charges": null, "transition_levels": [{"charges": "+2/+1", "above_valence_band_eV": null, "below_conduction_band_eV": null}, {"charges": "+1/0", "above_valence_band_eV": null, "below_conduction_band_eV": null}]}}}, "agreement": "This defect has settled charges or levels only in r²SCAN, so no other functional confirms them.", "formation_energy_from_the_elements_in_mid_gap": {"about": "The guest comes from its element at 0 K, and any atom that it replaces returns to its own, so no compound limits their chemical potentials. The Fermi level is in the middle of HSE06's gap, and each method has its own lowest charge there. The elements have r²SCAN's structures and magnetic orders in each method, but for weak moments and moves worth under 0.05 eV, and any change that r²SCAN found in a larger supercell is added in each. Unless it's noted otherwise, the r²SCAN and rev-vdW-DF2 values are VASP's, shifted by our DFT code's difference from it on single points in r²SCAN. The HSE06 value comes from the same code and supercells as its levels, with no dispersion forces. The rev-vdW-DF2 value comes from single points in VASP on r²SCAN's structures and spins, at each charge within 0.5 eV of the lowest in r²SCAN. HSE06's and rev-vdW-DF2's formation energies haven't been checked against measurements. HSE06's value rests on elemental Zr, and a hybrid is poorly suited to a metal with partly filled d bands.", "r²SCAN": {"program": "VASP, shifted towards our DFT code", "charge": 2, "energy_eV": -2.62}, "HSE06": {"program": "our DFT code", "charge": 2, "energy_eV": -2.71, "by_charge_with_fermi_level_at_valence_band_top_eV": {"+2": -6.58}}, "rev-vdW-DF2": {"program": "VASP, shifted towards our DFT code", "charge": 2, "energy_eV": -2.35}, "agreement": {"on_the_sign": "they agree", "spread_eV": 0.36, "spread_as_percent_of_the_mean_size": 14}}, "explaining_quantities": {"about": "These are for the first supercell, and the charges that came out stable, except those whose energy is only an estimate. Each functional relaxes from the last one's structure, and stops once it's predicted to gain under 8 meV more (16 in r²SCAN, after its first step), so distances may be a few hundredths of an Å off its own minimum, or still the last one's. One k-point can split bonds that should be equal, by as much as 6% for a soft centre in a narrow gap, and so a splitting of that size doesn't show a real distortion. A guest's move off its site may be false too. Orbitals are Kohn–Sham ones at the supercell's one k-point, which misses the band edges, and count from that functional's own valence-band top with no correction for the cell's charge, so they aren't transition levels. The nearest atoms needn't all be bonded.", "host_band_edges_on_r²SCAN's_structure_with_the_mean_potentials_aligned": {"r²SCAN": {"valence_band_top_eV": 0.0, "conduction_band_bottom_eV": 2.66}, "HSE06": {"valence_band_top_eV": -0.92, "conduction_band_bottom_eV": 2.95}}, "host_static_permittivity_in_r²SCAN_principal_values": [6.5, 6.9, 7.7], "r²SCAN": {"moments_and_shares": "within VASP's atomic spheres", "nearest_atoms_of_the_replaced_atom_Å": {"O": [1.96, 1.96, 1.97, 1.97]}, "by_charge": {"+2": {"nearest_atoms_Å": {"O": [2.0, 2.0, 2.01, 2.01]}, "guest_off_its_site_Å": 0.07, "largest_move_of_a_host_atom_Å": 0.17, "the_cell's_moment_μB": 0, "highest_filled_orbital": {"eV": -0.19, "percent_on_the_guest": 0}, "lowest_empty_orbital": {"eV": 3.31, "percent_on_the_guest": 2}}}}, "HSE06": {"moments_and_shares": "Hirshfeld's and Voronoi's, in our DFT code", "nearest_atoms_of_the_replaced_atom_Å": {"O": [1.96, 1.96, 1.97, 1.98]}, "by_charge": {"+2": {"is_settled": false, "nearest_atoms_Å": {"O": [1.98, 1.98, 1.98, 1.98]}, "guest_off_its_site_Å": 0.08, "largest_move_of_a_host_atom_Å": 0.16, "the_cell's_moment_μB": 0, "highest_filled_orbital": {"eV": -0.19, "percent_on_the_guest": 0}, "lowest_empty_orbital": {"eV": 4.55, "percent_on_the_guest": 2}}}}, "DD-RSH-CAM": {"moments_and_shares": "Hirshfeld's and Voronoi's, in our DFT code", "nearest_atoms_of_the_replaced_atom_Å": {"O": [1.96, 1.96, 1.96, 1.97]}, "by_charge": {"+2": {"is_settled": false, "nearest_atoms_Å": {"O": [1.97, 1.97, 1.97, 1.97]}, "guest_off_its_site_Å": 0.08, "largest_move_of_a_host_atom_Å": 0.15, "the_cell's_moment_μB": 0, "highest_filled_orbital": {"eV": -0.24, "percent_on_the_guest": 0}, "lowest_empty_orbital": {"eV": 6.42, "percent_on_the_guest": 2}}}}}, "structure": {"host": {"relaxed_in": "r²SCAN", "relaxed_by": "our DFT code", "cell": {"a": 3.265, "b": 5.614, "c": 5.153}, "sites": [["Mg", "2a", 0, 0.1706, 0], ["Zn", "2b", 0.5, 0.333, 0.5002], ["O", "2a", 0, 0.1638, 0.6163], ["O", "2b", 0.5, 0.3324, 0.1146]], "starting_structure": "an ordered model of a disordered alloy, made by putting other elements into a structure from the Materials Project or the Crystallography Open Database and relaxing it with the learned potential PET-OMat"}, "defect_in_r²SCAN": {"supercell_vectors_Å": [[-6.529, 5.614, 5.153], [-6.529, 5.614, -5.153], [-6.529, -5.614, 5.153]], "the_16_nearest_atoms_from_the_guest_by_charge_Å": {"+2": [["O", 1.69, 0.93, 0.52], ["O", -1.69, 0.93, 0.52], ["O", 0.0, -0.05, -2.0], ["O", 0.0, -1.93, 0.56], ["O", 0.0, -0.04, 2.94], ["Zn", 1.7, 0.95, 2.6], ["Zn", -1.7, 0.94, 2.6], ["Mg", 0.0, -1.99, 2.58], ["Zn", -1.66, 2.89, -0.1], ["Zn", 1.66, 2.9, -0.11], ["Zn", 1.7, 0.94, -2.73], ["Zn", -1.7, 0.95, -2.73], ["Mg", -3.35, -0.01, -0.09], ["Mg", 3.35, -0.01, -0.09], ["Mg", 0.0, -1.95, -2.73], ["Zn", 1.72, -2.91, -0.1]]}}}, "notes": {"on all the methods": ["Charges from +2 to 0 were calculated, in a supercell of 64 atoms whose images lie 10.0 Å apart. There, at one mean-value k-point, away from Γ, VASP relaxed 16 defect structures with PBEsol, and then, with r²SCAN, the best at each charge that the defect held. A relaxation stops, often at its first step in the second functional, once it is predicted to gain under 4 meV more in the first or 8 meV in the second (16 after its first step), and that gain is counted. One that runs out of steps may have up to 50 meV left. The size correction (after Kumagai and Oba) uses a static permittivity of 6.5 to 7.7 by axis. Of the structures in PBEsol, 4 began from random distortions, at a charge of +2. Where PBEsol left other forms near the best there, the lowest few were relaxed in r²SCAN too. That stage found no clearly lower state that is counted.", "Only the nearest neighbours are listed, so longer bonds may be left out.", "Every value leaves out spin–orbit coupling, which in r²SCAN hardly changes the host's gap.", "The host was relaxed with its symmetry kept. On a coarser k-mesh that both codes took, VASP's gap with the supercell's PAW files differs from our DFT code's in HSE06 by −0.040 eV (−1.0%), and in DD-RSH-CAM by −0.059 eV (−1.0%). The conduction-band bottom is set by our DFT code's gap, so depths below it from VASP's cells would change by as much against VASP's own.", "DD-RSH-CAM's share of exact exchange comes from the electronic permittivity in r²SCAN, and wasn't made self-consistent. Fitted to the screening in the random-phase approximation on r²SCAN's bands, its inverse range is 1.39 Å⁻¹.", "The search can still miss a lower structure. In 91 settled defects of a random sample, twelve further random starting structures at each charge that they held lowered the least energy at some Fermi level by over 0.1 eV in 11, in r²SCAN's first supercell. The median of those falls was 0.4 eV (17% of the gap), and the largest 1.9 eV. Counting unstable charges too, 27 of 424 states fell by over 0.1 eV. This record's values include no such further random structures.", "To scale any error here, 0.1 eV is 2.6% of this crystal's gap in HSE06. The tests and other runs of ours that the methods' notes cite mostly used earlier builds of the programs."], "on r²SCAN": ["Aligned by the mean electrostatic potential, HSE06's valence-band top lies 0.92 eV below r²SCAN's, and its conduction-band bottom 0.29 eV above r²SCAN's, whose gap is 2.66 eV with the supercell's settings. Unless it is said below, a deep level stays put while those edges move, so its depth changes by that edge's shift.", "With r²SCAN, VASP also relaxed the states that are stable or nearly so in a larger supercell, of 160 atoms whose images lie 13.1 Å apart, and corrected them likewise. That changed their energies by −0.07 eV at +2. The results include those changes, while the structures are the first cell's. Any other charge takes the change of the nearest one that was repeated. Counting from the valence-band top, the first cell alone gave (+2/+1) not settled; (+1/0) not settled.", "The level (+2/+1) isn't settled: at a charge of +1, no state was found that holds its electron, but with a calculated band mass of 0.3 free-electron masses that would be bound too tightly for a hydrogen-like model. It isn't known whether the defect can turn negative.", "At a charge of +2, it has 4 O at 2.00 Å, where Mg had 4 O at 1.97 Å.", "These energies put the crystal 51 meV per atom above its competing phases of other formulas, so it is taken as level with them, which narrows the chemical potentials' range or fixes them.", "Where Zr has a partly filled d or f shell, its levels are less sure, since r²SCAN misplaces such a shell.", "These further numbers aren't settled. With a calculated band mass of 0.3 free-electron masses, a hydrogen-like model would bind the electron at a charge of +1 by roughly 0.34 eV, though it doesn't hold for so tight an orbit.", "Whether a charge more negative than +1 is stable isn't known, since that turns on an energy that this method can't give.", "These numbers aren't settled, and are only for information. With the Fermi level at the valence-band top, the formation energy came out at −0.85 eV or less at a charge of +1 and 2.93 eV or less at 0. A bound isn't a run's energy, but that of the next charge with a weakly bound carrier added.", "O₂ is taken as no richer than at 1000 K and 1 bar, and all else is at 0 K. With the Fermi level less than 2.23 eV above the valence-band top its energy is below zero, so it would form until it had pushed the Fermi level back. No growth is in equilibrium with so unstable a crystal. ", "The size correction reaches 1.7 eV in the first supercell, so the energy at a charge of +2 is less sure. HSE06 often makes so wide a gap too narrow, by a few tenths of an eV or, in the widest, by over 2 eV, so levels may lie further from one edge or both than is given, and one just inside the true gap may be missed. The edges' error also passes into the formation energies of charged states, and of those with a shallow or localised carrier.", "The chemical potentials rest on energies at 0 K in r²SCAN, by our DFT code, of the elements, the host and any competing phases, each relaxed within its symmetry and searched for lower magnetic states in small cells. Those phases were picked from lists of known and predicted crystals by earlier calculations and learned potentials' estimates, so one may have been missed. Unmeasured cells that seem to be only the host with a little of the guest weren't counted."], "on HSE06": ["Our DFT code then relaxed the perfect cell and two of the defect's structures in HSE06, on the same lattice. The perfect cell's atoms moved by up to 0.01 Å, which gained 0.01 eV, and the defect's structures were given the same moves beforehand. The valence-band top and the gap of 3.87 eV are HSE06's by our DFT code for the crystal's own cell, whose atoms were relaxed likewise, but on a k-mesh and with its symmetry kept. That hardly changed the gap.", "At each structure's end our DFT code searched for a lower electronic state, with the net spin free. The atoms were held in that search, so it can miss a state that is lower only once they have moved. For the states that count it found none more than 0.03 eV lower.", "With r²SCAN, VASP also relaxed the states that are stable or nearly so in a larger supercell, of 160 atoms whose images lie 13.1 Å apart, and corrected them likewise. That changed their energies by −0.07 eV at +2. HSE06 wasn't run in that cell, and its energies at those charges are given the same changes. Any other charge takes the change of the nearest one that was repeated.", "As the Fermi level rises through the gap, the defect's charge seems to go from +2 to +1, then 0. (+2/+1) isn't settled: at a charge of +1, no state was found that holds its electron, but with a calculated band mass of 0.3 free-electron masses that would be bound too tightly for a hydrogen-like model. (+1/0) isn't settled: at a charge of +1, no state was found that holds its electron, but with a calculated band mass of 0.3 free-electron masses that would be bound too tightly for a hydrogen-like model. It isn't known whether the defect can turn negative.", "Counting from the valence-band top, the study from r²SCAN's energies, in the same gap, has (+2/+1) not settled; (+1/0) not settled. Not all of that study's levels are settled.", "At a charge of +2, it has 4 O at 1.98 Å, where Mg had 4 O at 1.97 Å.", "In HSE06 some of the charge is in a band at a charge of +1, so that state is left out.", "The defect's own relaxation in HSE06 gained 0.06 eV at +2.", "Where Zr has a partly filled d or f shell, its levels are less sure, since its starting structures and spins come from semilocal functionals, and a hybrid too can misplace such a shell.", "These further numbers aren't settled. A state at a charge of +1 isn't counted, since some of the charge is in a band. If it is counted, then by HSE06's own states, at +2 and +1, (+2/+1) lies 0.14 eV below the conduction-band bottom. The energy of so spread an electron depends on the cell. At its one k-point, the perfect crystal's lowest empty level lies 0.88 eV above the conduction-band bottom, and the electron gains up to 0.17 eV by exchange with itself.", "HSE06 often makes so wide a gap too narrow, by a few tenths of an eV or, in the widest, by over 2 eV, so levels may lie further from one edge or both than is given, and one just inside the true gap may be missed."], "on DD-RSH-CAM": ["Our DFT code then relaxed the perfect cell and two of the defect's structures in DD-RSH-CAM, on the same lattice. The perfect cell's atoms moved by up to 0.01 Å, which gained 0.01 eV, and the defect's structures were given the same moves beforehand. The valence-band top and the gap of 5.73 eV are DD-RSH-CAM's by our DFT code for the crystal's own cell, whose atoms were relaxed likewise, but on a k-mesh and with its symmetry kept. That widened the gap by 0.01 eV. DD-RSH-CAM's share of exact exchange falls from 100% at short range to 30% at long range, which is the inverse of the crystal's electronic permittivity, and is half way between at 0.3 Å.", "At each structure's end our DFT code searched for a lower electronic state, with the net spin free. The atoms were held in that search, so it can miss a state that is lower only once they have moved. For the states that count it found none more than 0.03 eV lower.", "With r²SCAN, VASP also relaxed the states that are stable or nearly so in a larger supercell, of 160 atoms whose images lie 13.1 Å apart, and corrected them likewise. That changed their energies by −0.07 eV at +2. DD-RSH-CAM wasn't run in that cell, and its energies at those charges are given the same changes. Any other charge takes the change of the nearest one that was repeated.", "As the Fermi level rises through the gap, the defect's charge seems to go from +2 to +1, then 0. (+2/+1) isn't settled: at a charge of +1, no state was found that holds its electron, but with a calculated band mass of 0.3 free-electron masses that would be bound too tightly for a hydrogen-like model. (+1/0) isn't settled: at a charge of +1, no state was found that holds its electron, but with a calculated band mass of 0.3 free-electron masses that would be bound too tightly for a hydrogen-like model. It isn't known whether the defect can turn negative.", "Counting from the valence-band top, the study from r²SCAN's energies, in HSE06's gap of 3.9 eV, has (+2/+1) not settled; (+1/0) not settled. Not all of that study's levels are settled.", "At a charge of +2, it has 4 O at 1.97 Å, where Mg had 4 O at 1.97 Å.", "In DD-RSH-CAM some of the charge is in a band at a charge of +1, so that state is left out.", "The defect's own relaxation in DD-RSH-CAM gained 0.09 eV at +2.", "Where Zr has a partly filled d or f shell, its levels are less sure, since its starting structures and spins come from semilocal functionals, and a hybrid too can misplace such a shell.", "These further numbers aren't settled. A state at a charge of +1 isn't counted, since some of the charge is in a band. If it is counted, then by DD-RSH-CAM's own states, at +2 and +1, (+2/+1) lies 0.57 eV below the conduction-band bottom. The energy of so spread an electron depends on the cell. At its one k-point, the perfect crystal's lowest empty level lies 0.90 eV above the conduction-band bottom, and the electron gains up to 0.57 eV by exchange with itself.", "In our tests on oxides of Zn, Cd or main-group metals, DD-RSH-CAM's gap was usually wider than the measured one, in nine of them by 0.7 eV on average. So this gap may be too wide, and levels may lie nearer one edge or both than is given."]}, "run_times": ["HSE06 single point, with a search for lower states, in our DFT code (64 atoms): 159 s on 8 vCPUs (AMD EPYC).", "HSE06 relaxation, with a search for lower states, in our DFT code, 3 runs (64 atoms): 133 to 755 s each on 8 vCPUs (AMD EPYC, Intel Xeon).", "HSE06 band edges of the host in our DFT code (8 atoms): 12 s on 16 vCPUs (AMD EPYC).", "HSE06 relaxation of the host's own cell in our DFT code (8 atoms): 16 s on 8 vCPUs (AMD EPYC).", "HSE06 band edges of the host in our DFT code (8 atoms): 24 s on 8 vCPUs (AMD EPYC).", "DD-RSH-CAM single point, with a search for lower states, in our DFT code (64 atoms): 240 s on 8 vCPUs (AMD EPYC).", "DD-RSH-CAM relaxation, with a search for lower states, in our DFT code, 3 runs (64 atoms): 191 to 914 s each on 8 vCPUs (AMD EPYC, Intel Xeon).", "DD-RSH-CAM band edges of the host in our DFT code (8 atoms): 14 s on 16 vCPUs (AMD EPYC).", "DD-RSH-CAM relaxation of the host's own cell in our DFT code (8 atoms): 81 s on 8 vCPUs (Intel Xeon).", "DD-RSH-CAM band edges of the host in our DFT code (8 atoms): 54 s on 8 vCPUs (Intel Xeon).", "HSE06 single point of a reference in our DFT code, 2 runs (2 atoms): 24 to 41 s each on 8 vCPUs (AMD EPYC).", "r²SCAN single point, with a search for lower states, in our DFT code, 2 runs (64 atoms): 29 to 83 s each on 8 vCPUs (AMD EPYC, Intel Xeon).", "r²SCAN single point of a reference in our DFT code, 2 runs (2 atoms): 4 to 8 s each on 8 vCPUs (AMD EPYC)."]}